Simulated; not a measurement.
{"formula": "Sc2BiTe", "space_group": "Pbcm", "property": "Bader charges", "method": {"name": "r²SCAN+rVV10, with Bader's analysis of the density", "program": "our DFT code", "known_error": "In our tests on over 100 crystals, our DFT code's and VASP's mean charges of an element differed by 0.01 e in the median, and by about 0.3 e at most, in perchlorates, where our DFT code's match a calculation with all the electrons."}, "notes": ["A Bader charge is not an oxidation state: in a salt it's usually smaller, and in an alloy it also counts how the atoms share the space.", "Our own script averages the atoms' charges, and gives any maximum of the density on a bond between two like atoms of a non-metal or metalloid to those atoms.", "Electrons between the atoms, as in an electride, count as an atom's unless the density has a maximum there.", "The values leave out spin–orbit coupling."], "structure": {"cell": {"a": 8.436, "b": 7.302, "c": 6.858}, "sites": [["Sc", "4c", 0.1257, 0.25, 0], ["Sc", "4c", 0.6237, 0.25, 0], ["Bi", "4d", 0.3737, 0.0831, 0.25], ["Te", "4d", 0.1239, 0.5837, 0.25]], "relaxed_in": "r²SCAN+rVV10", "starting_structure": "a calculated one from the Open Quantum Materials Database"}, "values": {"mean_charges_e": {"Sc": 1.5, "Bi": -1.59, "Te": -1.42}, "mean_basin_volumes_Å3": {"Sc": 12.7, "Bi": 40.9, "Te": 39.3}}, "ground_state": {"method": "r²SCAN+rVV10", "program": "our DFT code", "energy_above_hull_meV_per_atom": 0, "magnetic_order": "none"}, "run_times": {"this_property": ["Our DFT code, r²SCAN+rVV10 single point with Bader charges (16 atoms, 200 k-points): 25 s on 16 vCPUs (AMD EPYC)."]}}